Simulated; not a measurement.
{"formula": "Rb3Ag2PuCl9", "space_group": "C2/m", "property": "orbital make-up of the electronic states", "method": {"name": "r²SCAN+U (U = 1 eV on Pu), with Löwdin's projections of the states", "program": "dft", "known_error": "We haven't tested it with a U on an f shell, and without a U another choice of orbitals often changes a share by 10 to 60% of itself, and typically moves a centre by 0.1 eV, or by 0.3 for an early metal's d and 0.7 for a metal's p."}, "notes": ["The DFT code projects the states on free atoms' orbitals, made orthogonal by Löwdin's method, and our own script averages over energy, so counts and shares are approximate.", "A shell's centre is the mean energy of the middle 80% of its filled states, over all its element's atoms, and its marks are the means around their 10% and 90% points. Its count includes its share of the bonds, so a formally empty shell has one too.", "Energies are from the Fermi level, and states are counted down to −12 eV, or −17 for Rb 4p, Pu 6d and Cl 3p. A shell may have gaps between its marks, so its centre is a mean and needn't be a level. Weight in a distant band can pull a mark far out, and the centre too.", "The U lowers the filled states of the shell that it acts on and raises the empty ones, so these figures depend on its size.", "In reality the 5f states of Pu are much changed by spin–orbit coupling and by correlation, which are left out, so their figures are only a rough guide.", "Densities of states are of both spins, and are converged to about 5%, except beside narrow peaks and in dips. Those at the Fermi level are averaged over about 0.1 eV, so beside a steep edge they take in its tail.", "The empty d shell of Rb isn't projected on, though those of Ca, Sr and Ba are. So the other atoms' figures take in part of that weight, and can read up to about a fifth higher than they would beside one of those three.", "The rest of the states lies in shells that aren't named, such as most elements' outer s, or in no orbital, as between the atoms. Most metals' empty p shells aren't projected on, so their neighbours' counts and shares take in part of that weight.", "The d shell of Pu is wide enough to take in part of the neighbours' states, so its weight in the filled states and at the Fermi level can be too high.", "These states are calculated without spin–orbit coupling, which would split Rb 4p.", "The remaining notes are on the crystal's structure and ground state.", "r²SCAN+U can choose the wrong magnetic order, or give one to a crystal that really has none."], "caution": "The crystal's structure or ground state is in some doubt; see the notes after the results.", "structure": {"cell": {"a": 12.685, "b": 7.529, "c": 9.346, "beta": 91.52}, "sites": [["Rb", "2a", 0, 0, 0], ["Rb", "4i", 0.3286, 0, 0.2785], ["Ag", "4i", 0.3319, 0, 0.8422], ["Pu", "2c", 0, 0, 0.5], ["Cl", "2b", 0, 0.5, 0], ["Cl", "4e", 0.25, 0.25, 0], ["Cl", "4i", 0.1946, 0, 0.6158], ["Cl", "8j", 0.0609, 0.2422, 0.3162]], "relaxed_in": "r²SCAN+U (U = 1 eV on Pu)", "starting_structure": "a calculated one from the Alexandria database"}, "values": {"filled_shells": {"Rb 4p": {"electrons_per_atom": 6.0, "centre_eV": -10.25, "lower_mark_eV": -10.3, "upper_mark_eV": -10.2}, "Ag 4d": {"electrons_per_atom": 9.8, "centre_eV": -2.49, "lower_mark_eV": -4.1, "upper_mark_eV": -1.1}, "Pu 6d": {"electrons_per_atom": 2.1, "centre_eV": null, "lower_mark_eV": null, "upper_mark_eV": -2.7}, "Pu 5f": {"electrons_per_atom": 5.0, "centre_eV": -2.11, "lower_mark_eV": -3.4, "upper_mark_eV": -0.8}, "Cl 3p": {"electrons_per_atom": 5.5, "centre_eV": -2.84, "lower_mark_eV": -4.3, "upper_mark_eV": -1.5}}, "states_at_the_fermi_level_per_eV_per_atom": 0.39, "mean_states_per_eV_per_atom_in_ranges_from_the_fermi_level": {"−1.5 to 0 eV": 0.41, "−0.3 to 0 eV": 0.49, "0 to 0.3 eV": 0.22, "0 to 1.5 eV": 0.13}, "shares_at_the_fermi_level_percent": {"Pu 5f": 46, "Cl 3p": 30, "Ag 4d": 22, "the rest": 2}, "states_at_the_fermi_level_per_eV_per_atom_of_its_element": {"Ag 4d": 0.64, "Pu 6d": 0.027, "Pu 5f": 2.69, "Cl 3p": 0.2}}, "ground_state": {"method": "r²SCAN+U", "program": "dft", "energy_above_hull_meV_per_atom": 29, "magnetic_order": "ferromagnetic", "kind_of_order_is_decided_in_this_method": false}, "notes_on_the_results": {"notes": ["Part of Pu 6d lies far down, among the s bands, which pull its lower mark down to −15.4 eV, and can pull its centre too, which comes out at −6.29 eV, so neither is given as a value.", "Within 1.5 eV of the Fermi level the density of states, per eV and atom and averaged over about 0.1 eV, is highest (2.48) at the lower end of that range. Within 1.5 eV of the Fermi level it is lowest (0.000) at the upper end of that range.", "The remaining notes are on the crystal's structure and ground state.", "The crystal's relaxation moved far from the starting structure.", "The crystal's relaxation began in space group P-3m1 with 15 atoms in the primitive cell, and didn't keep that symmetry.", "The ground state's moments on plutonium are the spins alone, without the orbital moments that spin–orbit coupling brings. The real moments on plutonium, and their order, may be quite different, or they may vanish.", "The magnetic order is undecided, since the lowest states are too close to rank with confidence.", "The electrons with a U may settle in several states, and this is the lowest that a search found in this cell. An order of f orbitals can distort a crystal far more here than it really does.", "The ground state's Fermi level lies about 0.3 eV below a gap of about 0.5 eV, with 1 hole between them for every 15 atoms.", "The crystal comes out as a metal with its U, which suits insulators: a U favours moments, and an order of charges or orbitals that would open a gap can be missed."]}, "run_times": {"this_property": ["r²SCAN+U single point with density of states (15 atoms, 144 k-points, 700-point k-mesh for the density of states, spin-polarised): 4.5 min on 16 vCPUs (Intel Xeon)."]}}